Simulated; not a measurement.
{"formula": "BaMgMnTe3", "space_group": "Cmcm", "property": "altermagnetism and spin splitting", "method": {"name": "r²SCAN+rVV10", "program": "dft", "known_error": "Its classing of a given order agreed with a second analysis for all 137 antiferromagnets in our tests, so it is as sure as the calculated order and structure."}, "notes": ["In the calculated order, spins are opposed in all of the Mn–Mn pairs at 4.47 Å and in none at 5.62 Å. The real crystal's pattern can be another.", "The values leave out spin–orbit coupling.", "The remaining notes are on the crystal's structure and ground state.", "Without a U, the gap in r²SCAN+rVV10 of a compound with moments on an open d shell can be several times too narrow.", "With spin–orbit coupling a gap in r²SCAN+rVV10 is usually too narrow, so it needn't be nearer the real one than the gap without.", "r²SCAN+rVV10 can choose the wrong magnetic order, or give one to a crystal that really has none."], "caution": "The crystal's structure or ground state is in some doubt; see the notes after the results.", "structure": {"cell": {"a": 4.47, "b": 14.937, "c": 11.098}, "sites": [["Ba", "4c", 0, 0.2454, 0.25], ["Mg", "4a", 0, 0, 0], ["Mn", "4c", 0, 0.5301, 0.25], ["Te", "4c", 0, 0.9273, 0.25], ["Te", "8f", 0, 0.3665, 0.5525]], "relaxed_in": "r²SCAN+rVV10", "starting_structure": "a calculated one from the Open Quantum Materials Database"}, "values": {"is_altermagnet": false, "largest_spin_moment_within_a_sphere_μB": 4.25}, "ground_state": {"method": "r²SCAN+rVV10", "program": "dft", "energy_above_hull_meV_per_atom": 23, "magnetic_order": "antiferromagnetic"}, "notes_on_the_results": {"notes": ["It isn't an altermagnet, since a translation takes one spin's atoms to the other's, which makes the two spins' bands the same at every k-point. None of the orders that were searched is one.", "The remaining notes are on the crystal's structure and ground state.", "The ground state's band edges weren't searched for again with spin–orbit coupling, so its gap with that may be too wide."]}}